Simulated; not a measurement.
{"step": "AlH3F* → AlH2F* + H*", "face": "RuAl(110)", "about": "Part of a network of reactions for the thermal atomic layer deposition of RuAl on itself. The slab was cut from the crystal at rev-vdW-DF2's lattice (a = 2.993 Å), and is 6.3 Å thick, with its lowest 50% of atoms held and Al and Ru outermost. In rev-vdW-DF2 its surface energy is 42% above that of the lowest face that was tried, (100), at chemical potentials midway between those of the film's equilibria with its two neighbouring solids. In rev-vdW-DF2's tests of this slab with Cl, CO and an adatom, a finer k-mesh than the energies' moved an energy of adsorption by up to 0.007 eV (0.4%), a wider cell (where the site was the same) by 0.01 eV (0.6%), and more held layers by 0.05 eV (2.7%), where the percentages are of those energies' mean size. The clean slab has no moment in rev-vdW-DF2, but r²SCAN+rVV10 has a magnetic state that is 1 meV an atom lower, which isn't used.", "method": "Plane-wave PAW DFT in our DFT code. rev-vdW-DF2 made the structures and vibrations, from starts that learned potentials proposed, and r²SCAN+rVV10, optB88-vdW and RPBE are single points on those structures. optB88-vdW is close kin to rev-vdW-DF2, so their agreement shows little, and RPBE has no dispersion, so it binds large fragments too weakly. A star marks what is adsorbed. Each fragment is alone in its cell on a clean face, where a film that grows is crowded and rough. Energies are electronic, with no zero-point energy unless they say so. The slab is Al32Ru32, with its lowest 32 atoms held, in a cell of 1.01 nm² by 22.5 Å, with a dipole correction. Its k-mesh is 2×2 shifted for structures and 3×3 for energies, which are extrapolated from a Gaussian smearing of 0.2 eV. Each energy had a search for lower electronic states. rev-vdW-DF2's also tested for a magnet, and the other methods have spin only where it found one. Wavenumbers are with the slab held still, so by the reduced mass the stretch of a bond to one of its atoms is too low, by up to about half where that atom is much the lighter. Reactants and products are each at their lowest found, and apart, from runs that aren't among those timed here. Atoms count as bonded within 1.22 times the sum of their covalent radii plus 0.1 Å, and hollows of different stacking aren't told apart.", "search": "The learned potential PET-MAD began 18 scans and 40 guesses with the bonds half made, and refined the lowest, which it also tried at 24 other places. Another learned potential climbed from 32 copies of the lowest tops. DFT tried 4 of the lowest paths, and a lower one may exist. Moves between sites and conformers are taken to be faster than the step. One calculator jumped between all these structures, which is the likely cause of any warning on its trajectory's energy.", "known_errors": ["Against 15 barriers of small molecules on Ru, Rh, Ir and NiAl, derived from measurements (three are those of functionals that match molecular beams, one of them RPBE), the mean absolute error was 0.41 eV (46% of the mean size) in rev-vdW-DF2, 0.50 (55%) in r²SCAN+rVV10, 0.35 (39%) in optB88-vdW and 0.16 (18%) in RPBE. On average rev-vdW-DF2 put the 7 from the gas 0.56 eV (77%) too low, the 5 splittings on the surface 0.29 eV (31%) too low and the 3 recombinations 0.28 eV (22%) too high. In rev-vdW-DF2, 29 differences between them of over 0.2 eV (0.87 on average) were 58% off, and 86% had the right sign. So rev-vdW-DF2 missed our pass mark (0.2 eV and 25%, with differences under 50% off and 85% right in sign). RPBE met it. Trends between faces are barely tested. No measured case had a halogen, a precursor or a large ligand, or was on Mo or a silicide.", "In all 26 whole reactions that were checked against tabulated enthalpies (of metal halides, carbonyls and RuO₄), all four methods put the way from the gaseous precursor to the film too far uphill, by a mean 1.6 to 1.9 eV a molecule (47% to 57% of the mean size). Their spread doesn't show this error, and how it's shared among the steps is unknown.", "A random 162 steps were searched again on PET-MAD alone, about three times as hard and from another seed. In rev-vdW-DF2 its top was over 0.1 eV lower (about 14% of a typical barrier) in 24, and that much higher in 11. Only 10 of the lower ones were converged saddles that lead to the products, and those were at most 0.5 eV lower.", "As a test of the program alone, VASP made r²SCAN+rVV10 single points on the same structures for 1099 steps of smaller fragments without spin. Its barriers differed from our DFT code's by a mean 0.004 eV (0.6% of their mean size), and by at most 0.03."], "outcome": "The top is a saddle that was converged on DFT's forces, with a negative curvature along its mode. DFT relaxations from its two sides gave the structures before and after it. Those could stop at 0.05 eV/Å, so either may be a shelf and no true minimum.", "top_above_the_reactants_eV": {"rev-vdW-DF2": 0.07, "r²SCAN+rVV10": 0.07, "optB88-vdW": 0.08, "RPBE": 0.08, "range": "0.01 eV, of values near zero (0.01 eV without RPBE)"}, "reaction_energy_eV": {"rev-vdW-DF2": -0.95, "r²SCAN+rVV10": -1.15, "optB88-vdW": -0.83, "RPBE": -1.07, "range": "0.32 eV, 32% of their mean size (0.32 eV without RPBE)", "signs": "agree"}, "rates": {"about": "By transition-state theory, at kT/h over the highest in free energy of the top and the two sides, with no tunnelling, diffusion or count of equivalent paths. Where two fragments meet, a constant is per site, and is to be multiplied by both coverages. The adsorbate's atoms vibrate harmonically on a rigid slab, with imaginary modes and those under 50 cm⁻¹ raised to that, which understates the entropy of what is loosely bound.", "°C": [200, 300, 400], "forward": {"rev-vdW-DF2_zero_point_change_to_the_top_eV": -0.05, "rev-vdW-DF2_prefactor_over_the_top_at_300_°C_per_s": "1.1e+13", "log10_rate_constant_per_s": {"rev-vdW-DF2": [12.8, 12.9, 12.9], "r²SCAN+rVV10": [12.8, 12.9, 13.0], "optB88-vdW": [12.6, 12.8, 12.8], "RPBE": [12.7, 12.8, 12.9], "range": [0.2, 0.1, 0.2], "range_without_RPBE": [0.2, 0.1, 0.2]}}, "backward": {"rev-vdW-DF2_zero_point_change_to_the_top_eV": -0.02, "rev-vdW-DF2_prefactor_over_the_top_at_300_°C_per_s": "3.0e+12", "log10_rate_constant_per_s": {"rev-vdW-DF2": [1.8, 3.7, 5.0], "r²SCAN+rVV10": [-0.3, 2.0, 3.6], "optB88-vdW": [2.9, 4.6, 5.8], "RPBE": [0.5, 2.6, 4.1], "range": [3.2, 2.6, 2.2], "range_without_RPBE": [3.2, 2.6, 2.2]}}}, "in_rev-vdW-DF2": {"apart": {"AlH3F*": "Al to 2 Al and 2 Ru; F to 1 Al; H to 1 Ru (×2)", "AlH2F*": "Al to 2 Al and 2 Ru; H to 1 Ru (×2)", "H*": "H to 2 Ru"}, "along_the_path": {"before": {"eV_against_the_top_on_the_structures_mesh": -0.06, "parting_Al1–H5_Å": 1.96, "bonded": "Al to 2 Al and 2 Ru; F to 1 Al; H to 1 Ru (×2)"}, "top": {"eV_against_the_top_on_the_structures_mesh": 0.0, "parting_Al1–H5_Å": 2.48, "bonded": "Al to 2 Al and 2 Ru; F to 1 Al; H to 1 Ru (×2)"}, "after": {"eV_against_the_top_on_the_structures_mesh": -0.09, "parting_Al1–H5_Å": 3.1, "bonded": "Al to 2 Al and 2 Ru; F to 1 Al; H to 1 Ru; H to 2 Ru"}}, "at_the_top": {"bonds_to_the_slab_Å": {"Al1–Ru(s)": [2.53, 2.58], "Al1–Al(s)": [2.72, 3.08], "F2–Al(s)": [1.94], "H3–Ru(s)": [1.67], "H5–Ru(s)": [1.68]}, "own_bonds_Å": {"Al1–F2": 1.84, "Al1–H3": 1.94, "Al1–H4": 1.58}, "bader_charge_e": -0.17, "bader_charges_e": {"Al1": 2.12, "F2": -0.95, "H3": -0.38, "H4": -0.7, "H5": -0.26}, "work_function_eV": {"clean": 4.91, "with_it": 5.24}, "d_band_centre_of_the_bonded_atoms_when_clean_eV": -0.83, "largest_move_of_a_slab_atom_Å": 0.15, "wavenumbers_cm-1": "413i 136 145 179 234 249 308 339 481 498 571 768 1687 1727 1895", "structure_Å": "Al1 0.00 0.00 2.04; F2 1.51 -1.04 2.09; H3 0.98 1.63 1.69; H4 -0.55 0.23 3.51; H5 -1.19 -2.06 1.36; Al(s) -1.82 1.39 -0.01; Al(s) 1.64 -1.06 0.15; Ru(s) -1.04 -1.09 0.00; Ru(s) 0.76 1.45 0.04"}}, "run_times": ["a search for a fragment's poses with the learned potential PET-MAD (69 atoms): 303 s on 16 vCPUs (Intel Xeon).", "a search for a step's saddles with the learned potential PET-MAD (69 atoms): 281 s on 16 vCPUs (Intel Xeon).", "rev-vdW-DF2 search for a saddle and its ends in our DFT code, with the learned potential PET-MAD choosing the steps, 2 runs (69 atoms): 236 to 360 s each on 16 vCPUs (AMD EPYC).", "rev-vdW-DF2 relaxation of a slab in our DFT code (64 atoms): 22 s on 16 vCPUs (AMD EPYC).", "rev-vdW-DF2 single point on a slab in our DFT code, with a search for lower electronic states, 3 runs (64 to 69 atoms): 40 to 566 s each on 16 vCPUs (Intel Xeon).", "r²SCAN+rVV10 single point on a slab in our DFT code, with a search for lower electronic states, 2 runs (64 to 69 atoms): 60 to 121 s each on 16 vCPUs (AMD EPYC, Intel Xeon).", "optB88-vdW single point on a slab in our DFT code, with a search for lower electronic states, 2 runs (64 to 69 atoms): 61 to 84 s each on 16 vCPUs (Intel Xeon).", "RPBE single point on a slab in our DFT code, with a search for lower electronic states, 2 runs (64 to 69 atoms): 22 to 44 s each on 16 vCPUs (Intel Xeon).", "searches for saddles and their ends with a learned potential, and not DFT (69 atoms): 21 s on one shared H100.", "rev-vdW-DF2 force constants of an adsorbate by finite differences in our DFT code (69 atoms): 396 s on 16 vCPUs (Intel Xeon)."]}